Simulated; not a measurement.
{"material": "amorphous SiO₂/largely crystalline HfO₂ with an oxide layer of 75% Eu and 25% U", "family": "dipole layers between amorphous silica and largely crystalline hafnia", "design": {"dopant": "Eu", "codopant": "U", "share": 25}, "added_cations_1e14_per_cm2": {"Eu": 5.44, "U": 1.81}, "method": "Learned potentials made this structure. NEP89 quenched the two films, and PET-MAD relaxed them, and then, with every mass set to 25 u, melted the middle of the stack at 5000 K, held it at 3200 K for 4.5 ps, cooled it to 1400 K in 9 ps and then to 100 K, and relaxed it. r²SCAN in VASP at 420 eV (PAW, Γ point, dipole correction) then relaxed it for up to 12 steps, towards 0.12 eV/Å. Atoms tagged 0 stayed where the potentials put them, and those tagged 2 moved as one body. A threshold shift is the vacuum step of a blank, which is the same stack with a layer of HfO₂, less this stack's. The learned potential is poor for open 4f shells, so it melted Y in place of Eu, and only the DFT relaxation tells the two apart. There Eu is trivalent, with its 4f electrons held in the core, so their levels are left out of the gap. Our DFT code has no PAW file of Eu, Gd or Yb with 4f in the core, so VASP calculated these cells. The undoped ones are our DFT code's.", "check_against_measurements": "This method missed its check: for six elements, differences between mean shifts were 0.32 V off, where 0.25 was allowed and predicting no change gives 0.44. That supports a large change's direction, and not its size. The other quantities are unchecked. No measured shift was compared for Eu. No measured shift was compared for U.", "limits": "There is no silicon channel, gate metal or fixed charge, and the layer was put at the interface by hand. The potentials have no explicit long-range electrostatics. PET-MAD's energies favour large dipoles more than r²SCAN's do, so it probably exaggerates differences between layers. The slab's free faces can set its gap. The melt's height is fixed by an assumed volume for each oxide, which the added thickness mostly repeats.", "note": "This is one small glass. Its step scatters from glass to glass by 0.6 to 1.2 V, depending on the layer, so only the mean of many is a prediction. A state's shares are of its weight inside VASP's PAW spheres, and another division would give other shares.", "zero_of_the_shifts": "The blank only adds HfO₂ to HfO₂, which should shift nothing, yet its vacuum step lies 0.26 ± 0.05 V from that of the stack with no layer, for an unknown cause. So the zero of these shifts is unsure by about that much, and those from the blank were mostly more negative than the measured ones.", "threshold_shift_of_all_cells_V": {"mean": -0.337, "standard_error": 0.071, "cells": 123, "mean_from_the_stack_with_no_layer": -0.099}, "r2SCAN": {"vacuum_step_hafnia_less_silica_eV": -0.112, "slab_gap_eV": 0.875, "highest_filled_state_shares": {"O": 0.94, "Si": 0.0, "Hf": 0.06, "Eu": 0.0, "U": 0.0}, "lowest_empty_state_shares": {"O": 0.0, "Si": 0.0, "Hf": 0.0, "Eu": 0.0, "U": 1.0}, "threshold_shift_V": -0.656, "largest_force_left_eV_per_angstrom": 0.265, "dopants": {"Eu": {"effective_coordination_number": 5.62, "oxygen_bond_angstrom": 2.338, "share_of_its_oxygens_on_Si": 0.4, "share_of_its_oxygens_on_Hf": 0.63}, "U": {"effective_coordination_number": 4.68, "oxygen_bond_angstrom": 2.03, "share_of_its_oxygens_on_Si": 0.18, "share_of_its_oxygens_on_Hf": 0.36}}, "Si_O_Si_bridges": 40, "oxygens_on_one_Si": 16, "O_O_bonds": 0}, "structure_from_the_learned_potentials": {"cell_angstrom": [10.5, 10.5, 30.0], "elements": "O Si Si O O Si Si O O Si O O O O O O Si Si O O O O O Si O O O O O Si O O Si Si Si O O O O O Si O Si O O Si O Si O O O O O O Si Si Si O Si O Si O O O O O Si Si Si O O O O O Hf O O O O O Hf O Hf O Hf O O O O Hf O O O O O Hf O Hf Hf O Hf O O Hf Hf O O O O Hf O O Hf O O Hf Hf O Hf Hf O Hf Hf O O O Hf O O O O Hf O Hf O O Hf Hf O O O O O O O O O O O O O Eu O Eu Eu Eu Eu O O O U Eu O O U O O", "tags": "10001001011011011111001100001111101001110010110010011001110010110010011122221221212122121122222112222121121211221221121211111121211221122211111111111111111111111111111", "positions_angstrom": [[1.461, 4.979, 10.074], [0.858, 0.258, 6.724], [0.683, 7.931, 6.376], [0.767, 7.976, 8.006], [1.817, 8.313, 15.118], [5.648, 7.048, 6.63], [1.409, 3.101, 6.789], [3.314, 2.615, 13.261], [6.904, 7.275, 5.578], [3.034, 1.724, 11.954], [1.308, 7.581, 17.944], [8.52, 2.298, 8.251], [8.154, 0.069, 14.202], [6.431, 10.425, 11.976], [2.857, 6.079, 8.096], [2.393, 0.322, 12.501], [3.294, 3.601, 17.262], [5.917, 1.386, 11.393], [7.898, 8.228, 11.136], [4.365, 5.946, 13.033], [10.346, 3.455, 6.531], [1.143, 9.414, 5.842], [0.168, 0.824, 18.105], [9.083, 6.166, 12.957], [4.306, 6.373, 5.974], [8.108, 4.556, 7.03], [7.948, 8.412, 7.663], [8.141, 2.042, 5.778], [1.946, 9.183, 10.367], [7.789, 2.676, 9.662], [9.69, 6.511, 11.486], [3.123, 8.33, 12.672], [4.138, 7.14, 12.028], [8.178, 8.204, 6.042], [6.515, 9.022, 11.15], [1.36, 10.481, 8.247], [1.685, 6.778, 5.848], [1.923, 2.374, 10.96], [6.189, 9.376, 9.613], [1.933, 5.377, 14.762], [8.206, 0.493, 6.332], [6.148, 6.028, 7.779], [9.196, 5.735, 17.282], [6.993, 0.261, 7.427], [8.742, 2.9, 10.934], [1.993, 9.337, 11.977], [1.627, 2.932, 8.376], [8.802, 3.104, 6.855], [9.983, 8.674, 9.843], [5.395, 8.51, 7.36], [6.852, 3.969, 9.281], [4.331, 1.327, 11.089], [3.532, 6.736, 10.58], [9.749, 0.4, 6.846], [2.838, 5.842, 6.502], [2.096, 3.472, 9.808], [9.011, 7.39, 10.278], [8.072, 6.781, 16.871], [6.639, 9.308, 8.095], [1.596, 1.596, 6.156], [0.48, 4.762, 14.915], [2.412, 4.269, 6.216], [5.468, 8.006, 11.804], [2.244, 2.318, 17.35], [9.667, 7.594, 5.852], [8.064, 9.692, 5.337], [2.936, 5.604, 9.626], [0.899, 9.18, 9.097], [7.376, 5.182, 8.347], [8.363, 6.262, 9.229], [10.031, 4.905, 13.597], [3.634, 4.105, 9.72], [4.643, 6.553, 22.852], [4.313, 8.303, 24.663], [3.165, 10.053, 24.237], [7.122, 4.803, 24.616], [2.373, 4.938, 17.576], [9.566, 8.306, 24.66], [7.165, 10.057, 22.657], [5.91, 8.818, 15.678], [0.501, 1.303, 23.13], [0.137, 3.281, 18.866], [5.758, 4.802, 23.138], [4.005, 7.17, 16.136], [3.168, 3.053, 24.234], [1.87, 4.809, 24.613], [6.907, 2.607, 14.884], [7.171, 6.547, 22.655], [8.756, 4.162, 17.128], [4.298, 10.257, 18.327], [4.641, 3.053, 22.844], [4.639, 10.056, 22.852], [9.892, 6.557, 22.847], [1.868, 1.303, 24.603], [9.565, 4.809, 24.663], [2.034, 8.24, 19.586], [6.297, 9.961, 18.643], [8.421, 6.554, 24.24], [5.756, 1.306, 23.141], [9.563, 1.299, 24.658], [8.419, 3.054, 24.245], [4.616, 0.237, 14.36], [1.915, 3.057, 22.65], [1.691, 1.594, 19.427], [6.08, 6.859, 16.628], [7.171, 3.054, 22.658], [3.345, 10.104, 16.522], [9.891, 3.057, 22.854], [2.228, 10.154, 19.23], [9.34, 6.89, 20.631], [9.885, 10.054, 22.842], [7.124, 8.303, 24.608], [10.102, 2.443, 17.089], [1.915, 10.05, 22.65], [1.92, 6.553, 22.65], [5.145, 2.952, 20.12], [4.873, 6.687, 20.181], [4.31, 1.308, 24.662], [3.914, 8.946, 15.035], [3.167, 6.552, 24.238], [3.934, 1.392, 19.354], [6.895, 10.005, 20.567], [1.445, 4.851, 19.582], [8.442, 0.677, 20.078], [0.44, 1.529, 20.963], [5.798, 6.388, 18.495], [0.506, 4.808, 23.136], [4.016, 8.393, 19.119], [1.872, 8.305, 24.607], [8.353, 1.417, 16.913], [0.411, 8.002, 20.864], [8.419, 10.053, 24.239], [7.122, 1.308, 24.618], [2.082, 6.694, 16.321], [5.795, 8.259, 21.05], [4.312, 4.799, 24.657], [0.505, 8.307, 23.132], [5.754, 8.305, 23.138], [10.466, 5.784, 16.183], [5.862, 1.237, 21.053], [2.624, 3.428, 20.01], [5.559, 1.176, 16.739], [5.375, 4.842, 20.947], [9.434, 9.145, 16.28], [2.82, 6.329, 20.066], [6.707, 1.528, 10.0], [0.687, 0.422, 14.943], [9.267, 7.442, 13.958], [7.693, 5.336, 12.942], [6.018, 5.108, 15.786], [0.547, 9.095, 12.657], [8.914, 10.07, 18.252], [6.207, 2.614, 12.413], [5.006, 4.123, 13.963], [2.713, 1.496, 15.17], [9.015, 2.682, 20.597], [6.651, 3.326, 17.129], [9.721, 6.041, 18.806], [3.816, 3.397, 15.731], [6.982, 3.094, 19.347], [6.652, 0.531, 15.287], [8.256, 3.255, 12.96], [0.392, 3.202, 15.344], [8.351, 8.445, 19.964], [10.26, 9.226, 14.562], [4.643, 3.643, 18.17], [10.479, 4.96, 21.0]]}, "structure_after_r2SCAN": {"cell_angstrom": [10.5, 10.5, 30.0], "elements": "O Si Si O O Si Si O O Si O O O O O O Si Si O O O O O Si O O O O O Si O O Si Si Si O O O O O Si O Si O O Si O Si O O O O O O Si Si Si O Si O Si O O O O O Si Si Si O O O O O Hf O O O O O Hf O Hf O Hf O O O O Hf O O O O O Hf O Hf Hf O Hf O O Hf Hf O O O O Hf O O Hf O O Hf Hf O Hf Hf O Hf Hf O O O Hf O O O O Hf O Hf O O Hf Hf O O O O O O O O O O O O O Eu O Eu Eu Eu Eu O O O U Eu O O U O O", "tags": "10001001011011011111001100001111101001110010110010011001110010110010011122221221212122121122222112222121121211221221121211111121211221122211111111111111111111111111111", "positions_angstrom": [[1.621, 4.907, 10.16], [0.858, 0.258, 6.724], [0.683, 7.931, 6.376], [0.767, 7.976, 8.006], [1.886, 7.527, 14.947], [5.648, 7.048, 6.63], [1.409, 3.101, 6.789], [3.245, 2.23, 13.237], [6.904, 7.275, 5.578], [2.961, 1.432, 11.9], [1.343, 6.766, 17.842], [8.52, 2.298, 8.251], [8.239, -1.047, 14.2], [6.657, 10.476, 11.96], [2.857, 6.079, 8.096], [2.184, 0.119, 12.476], [3.295, 2.804, 17.168], [5.837, 1.321, 11.369], [7.957, 8.118, 11.179], [4.425, 6.235, 13.235], [10.346, 3.455, 6.531], [1.143, 9.414, 5.842], [0.216, -0.041, 17.91], [9.287, 5.722, 12.76], [4.306, 6.373, 5.974], [8.108, 4.556, 7.03], [7.948, 8.412, 7.663], [8.141, 2.042, 5.778], [1.977, 9.08, 10.303], [7.693, 2.607, 9.637], [9.799, 6.341, 11.346], [3.048, 8.169, 12.522], [4.239, 7.169, 11.954], [8.178, 8.204, 6.042], [6.652, 9.04, 11.168], [1.36, 10.481, 8.247], [1.685, 6.778, 5.848], [1.99, 2.234, 10.881], [6.3, 9.367, 9.632], [2.096, 4.597, 14.568], [8.206, 0.493, 6.332], [6.148, 6.028, 7.779], [9.266, 4.851, 17.041], [6.993, 0.261, 7.427], [8.601, 2.638, 10.953], [1.895, 9.13, 11.911], [1.627, 2.932, 8.376], [8.802, 3.104, 6.855], [9.985, 8.662, 9.847], [5.395, 8.51, 7.36], [6.852, 3.969, 9.281], [4.276, 0.919, 11.119], [3.806, 6.535, 10.543], [9.749, 0.4, 6.846], [2.838, 5.842, 6.502], [2.176, 3.388, 9.795], [9.058, 7.33, 10.266], [8.136, 5.918, 16.665], [6.639, 9.308, 8.095], [1.596, 1.596, 6.156], [0.583, 4.043, 14.639], [2.412, 4.269, 6.216], [5.495, 8.122, 11.781], [2.269, 1.503, 17.124], [9.667, 7.594, 5.852], [8.064, 9.692, 5.337], [3.061, 5.503, 9.581], [0.899, 9.18, 9.097], [7.376, 5.182, 8.347], [8.37, 6.257, 9.193], [10.213, 4.404, 13.295], [3.722, 3.981, 9.608], [4.682, 5.622, 22.6], [4.352, 7.372, 24.41], [3.204, 9.122, 23.985], [7.161, 3.872, 24.364], [2.35, 4.138, 17.376], [9.605, 7.375, 24.408], [7.204, 9.126, 22.405], [5.979, 7.971, 15.577], [0.54, 0.372, 22.878], [0.168, 2.402, 18.534], [5.797, 3.871, 22.886], [4.038, 6.266, 16.021], [3.207, 2.122, 23.982], [1.909, 3.878, 24.361], [7.06, 1.562, 14.689], [7.21, 5.616, 22.403], [8.812, 3.294, 16.794], [4.295, 9.347, 18.158], [4.68, 2.122, 22.592], [4.678, 9.125, 22.6], [9.931, 5.626, 22.595], [1.907, 0.372, 24.351], [9.604, 3.878, 24.411], [2.093, 7.364, 19.5], [6.305, 9.061, 18.415], [8.46, 5.622, 23.988], [5.795, 0.374, 22.889], [9.602, 0.368, 24.406], [8.458, 2.123, 23.993], [4.724, -0.679, 14.178], [1.954, 2.126, 22.398], [1.7, 0.711, 19.198], [6.163, 6.054, 16.478], [7.21, 2.123, 22.406], [3.446, 9.182, 16.34], [9.93, 2.126, 22.602], [2.268, 9.26, 19.051], [9.339, 5.946, 20.444], [9.924, 9.122, 22.59], [7.163, 7.372, 24.356], [10.182, 1.492, 16.75], [1.954, 9.119, 22.397], [1.959, 5.622, 22.398], [5.16, 2.03, 19.938], [4.882, 5.746, 19.972], [4.349, 0.377, 24.41], [4.007, 8.008, 14.82], [3.206, 5.621, 23.986], [3.947, 0.532, 19.102], [6.888, 9.07, 20.353], [1.401, 3.979, 19.341], [8.446, -0.261, 19.938], [0.472, 0.618, 20.718], [5.852, 5.463, 18.29], [0.545, 3.876, 22.883], [4.048, 7.49, 18.951], [1.911, 7.374, 24.355], [8.422, 0.444, 16.679], [0.405, 7.072, 20.639], [8.458, 9.122, 23.987], [7.16, 0.376, 24.365], [2.078, 5.942, 16.232], [5.812, 7.316, 20.817], [4.351, 3.868, 24.405], [0.544, 7.376, 22.88], [5.792, 7.374, 22.886], [10.564, 5.001, 15.955], [5.865, 0.292, 20.81], [2.578, 2.556, 19.74], [5.526, 0.4, 16.515], [5.402, 3.924, 20.726], [9.798, 8.118, 16.27], [2.841, 5.417, 19.832], [6.479, 1.565, 9.906], [0.675, -0.15, 15.127], [9.554, 6.839, 13.915], [7.834, 5.071, 12.789], [6.103, 4.377, 15.462], [0.482, 8.761, 12.573], [8.995, 9.128, 18.142], [5.953, 2.586, 12.38], [4.464, 4.002, 13.951], [2.948, 0.693, 15.042], [9.026, 1.819, 20.356], [6.603, 2.535, 16.894], [9.767, 5.127, 18.58], [3.934, 2.679, 15.672], [6.966, 2.178, 19.113], [6.718, -0.374, 15.182], [8.11, 2.929, 13.044], [0.313, 2.507, 15.008], [8.339, 7.484, 19.797], [10.386, 8.592, 14.547], [4.628, 2.861, 18.083], [10.458, 4.031, 20.762]]}, "run_times": ["melt and quench of 2 cells with the learned potential PET-MAD, 64 runs (167 atoms): 3,577 to 6,317 s each on 4 vCPUs (AMD EPYC, Intel Xeon).", "r²SCAN relaxation in VASP, 128 runs (167 atoms): 1,064 to 16,756 s each on 16 vCPUs (AMD EPYC, Intel Xeon).", "HSE06 single point in VASP, 4 runs (167 atoms): 1,799 to 2,546 s each on 16 vCPUs (AMD EPYC)."]}